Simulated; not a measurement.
{"formula": "Li3DyP2", "space_group": "P-3m1", "property": "refractive index and optical absorption", "method": {"name": "r²SCAN by independent particles, moved to HSE06's gap, without excitons, local fields, phonons or spin–orbit coupling", "program": "our DFT code", "known_error": "We have no test with 4f electrons held in the core, and in our tests on 54 other crystals with direct gaps over 1.2 eV, it missed the refractive index measured below the gap by 3% on average."}, "notes": ["The 4f electrons of Dy are held in the core, so every transition from or to them is missing, and the real crystal can absorb light below these onsets.", "The onsets share the error of HSE06's gap. In our tests on six semiconductors with 4f electrons in the core, HSE06's gap was narrower than the measured one, mostly an edge of absorption, by 0.35 eV on average and by up to 0.6.", "The remaining notes are on the crystal's structure and ground state.", "Dy is calculated as trivalent, with its 4f electrons held in the core, so their moment and levels are left out. Its PAW file is pslibrary's, regenerated with an added f projector that was set by agreement with VASP."], "structure": {"cell": {"a": 4.1, "c": 6.607}, "sites": [["Li", "1a", 0, 0, 0], ["Li", "2d", "1/3", "2/3", 0.1464], ["Dy", "1b", 0, 0, 0.5], ["P", "2d", "1/3", "2/3", 0.7518]], "relaxed_in": "r²SCAN", "starting_structure": "a calculated one, made by putting other elements into a structure from the Materials Project or the Crystallography Open Database and relaxing it with the learned potential PET-OMat"}, "values": {"refractive_index_at_long_wavelengths": 3.14, "electronic_permittivity": 9.88, "refractive_index_at_589_nm": 4.02, "refractive_index_at_589_nm_by_polarisation": {"across c": 4.07, "along c": 3.93}, "birefringence_at_long_wavelengths": 0.009, "birefringence_at_589_nm": 0.143, "abbe_number": null, "onset_of_direct_absorption_at_1_per_μm_eV": 1.76, "onset_above_band_gap_eV": 1.01, "onset_of_direct_absorption_at_10_per_μm_eV": 1.98, "direct_absorption_at_589_nm_per_μm": 16, "efficiency_of_an_ideal_solar_cell_0.5_μm_thick_by_direct_absorption_percent": 8.4}, "ground_state": {"method": "r²SCAN", "program": "our DFT code", "energy_above_hull_meV_per_atom": 0, "magnetic_order_without_4f_moments": "none"}, "notes_on_the_results": {"notes": ["Every transition is moved up by 0.32 eV, which makes the least direct gap 1.76 eV, as in HSE06. The band gap in HSE06 is 0.75 eV, and without phonons nothing is absorbed between the two.", "The transition across r²SCAN's least direct gap, at L, is allowed: its Kane energy 2|p|²/m is 2.12 eV, as a mean over polarisations (1.1 across c and 4.2 along c).", "The polarisations' onsets lie close together: their spread, from where one reaches 1 per μm to where all do, is 0.01 eV.", "Up to 9 eV, the mean ε₂, smoothed by 0.1 eV, has peaks of 12 at 2.9 eV and 11 at 5.9 eV.", "Light of 589 nm lies above the direct gap, so the index there is the real part of a complex one, which we haven't tested and which can change fast with the wavelength. The mean index doesn't rise from 656 nm to 486, where it is 3.98 and 3.71, so it has no Abbe number.", "Sunlight (AM1.5G) offers 57.8 mA/cm² above the band gap of 0.75 eV, of which a film 500 nm thick on a mirror, with no reflection at its front, absorbs 20.7 by direct transitions. With only the radiative loss of a perfect absorber with that gap, a film's efficiency would be 8.4%. With so indirect a gap a real film also absorbs with a phonon's help, as silicon does, and could be far more efficient.", "The remaining notes are on the crystal's structure and ground state.", "At its size, the gap in r²SCAN is typically 20 to 40% too narrow, by our tests, and can be under half the real one."]}, "run_times": {"this_property": ["Our DFT code, HSE06 single point with band energies (6 atoms, 196 k-points, bands at 2 k-points): 36 s on 16 vCPUs (AMD EPYC).", "Our DFT code, r²SCAN single point with independent-particle optics (6 atoms, 450 k-points, 41 bands, k·p interpolation between the k-points): 22 s on 4 vCPUs (Intel Xeon).", "Our DFT code, r²SCAN single point with independent-particle optics (6 atoms, 450 k-points, 1 k-point for the optics, 14 empty bands): 7 s on 4 vCPUs (Intel Xeon).", "Together these used 12 vCPU-minutes."]}}